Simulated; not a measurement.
{"formula": "NdRuAsO", "space_group": "P4/nmm", "property": "Seebeck coefficient against doping and temperature", "of": {"carriers": "electrons"}, "method": {"name": "Boltzmann equation at a constant relaxation time, on r²SCAN's bands with spin–orbit coupling", "program": "VASP 6.6.1 and BoltzTraP2 26.3.1", "known_error": "In our tests on six undoped semimetals at 300 K, it had the wrong sign in four, and missed the measured coefficients by 9 to 177 μV/K. In later tests with our DFT code on ScAs and WSi₂, whose bands overlap by over 1 eV, it had the right signs, and missed their small coefficients by up to 7 μV/K. Our only test on a doped crystal whose bands overlap by over 0.1 eV in r²SCAN was Cu₃SbSe₄, which is really a semiconductor, and there it missed measured coefficients by up to 340 μV/K."}, "notes": ["The bands are VASP's, with its own PAW files, since our DFT code can't give spin–orbit coupling with the PAW files that we made to hold 4f in the core. So their gap without the coupling can differ from the ground state's.", "Each mass is that of one parabolic band with as many electrons and the same conductivity or Seebeck coefficient. Those are of the electrons alone, and count the undoped crystal's own among them.", "While one sign of carrier conducts, the coefficient depends on how the relaxation time changes with energy, and not on its length. The second set of values has scattering in proportion to the density of states, which in doped crystals missed measurements by more, nearly always falling short, and sometimes had the wrong sign. Among undoped semimetals it had the measured sign in CoSi, NbP, NbAs, TaAs and ScAs, but on r²SCAN's bands not in Fe₂VAl.", "Doping only moves the Fermi level in the static crystal's bands, which is crude at 10²¹ per cm³. Phonon drag and polarons are left out, and whether the crystal can be so doped or so heated isn't calculated.", "The remaining notes are on the crystal's structure and ground state.", "Nd is calculated as trivalent, with its 4f electrons held in the core, so their moment and levels are left out. Its PAW file is pslibrary's, regenerated with an added f projector that was set by agreement with VASP."], "caution": "Some of these results are doubtful; see the notes after them.", "values": {"net_doping_per_cm3": [1e+18, 1e+19, 1e+20, 1e+21], "seebeck_coefficient_microvolt_per_K": {"300 K": [3, 3, 3, 2], "600 K": [4, 4, 4, 4], "900 K": [5, 5, 5, 5]}, "seebeck_coefficient_with_scattering_by_density_of_states_microvolt_per_K": {"300 K": [-7, -7, -8, -14], "600 K": [-20, -20, -20, -17], "900 K": [-29, -29, -29, -24]}, "seebeck_coefficient_by_axis_microvolt_per_K": {"a": {"300 K": [3, 3, 3, 2], "600 K": [4, 4, 4, 4], "900 K": [5, 5, 5, 5]}, "c": {"300 K": [-17, -17, -17, -14], "600 K": [-14, -14, -16, -25], "900 K": [-10, -10, -12, -28]}}, "conductivity_over_relaxation_time_1e18_per_ohm_m_s": {"300 K": [140, 140, 140, 130], "600 K": [140, 140, 140, 130], "900 K": [140, 140, 140, 130]}, "conductivity_over_relaxation_time_by_axis_1e18_per_ohm_m_s": {"a": {"300 K": [210, 210, 210, 200], "600 K": [200, 200, 200, 200], "900 K": [200, 200, 200, 200]}, "c": {"300 K": [1.9, 1.9, 1.9, 2.3], "600 K": [2.0, 2.0, 2.0, 2.3], "900 K": [2.2, 2.2, 2.2, 2.4]}}, "undoped_seebeck_coefficient_microvolt_per_K": {"300 K": 3, "600 K": 4, "900 K": 5}, "undoped_seebeck_coefficient_with_scattering_by_density_of_states_microvolt_per_K": {"300 K": -7, "600 K": -20, "900 K": -29}, "undoped_seebeck_coefficient_by_axis_microvolt_per_K": {"a": {"300 K": 3, "600 K": 4, "900 K": 5}, "c": {"300 K": -17, "600 K": -14, "900 K": -10}}, "undoped_conductivity_over_relaxation_time_1e18_per_ohm_m_s": {"300 K": 140, "600 K": 140, "900 K": 140}, "undoped_conductivity_over_relaxation_time_by_axis_1e18_per_ohm_m_s": {"a": {"300 K": 210, "600 K": 200, "900 K": 200}, "c": {"300 K": 1.9, "600 K": 2.0, "900 K": 2.2}}, "undoped_carriers_of_each_sign_per_cm3": {"300 K": 1.9e+21, "600 K": 1.9e+21, "900 K": 2e+21}, "fermi_level_above_the_conduction_band_bottom_eV": {"300 K": [0.45, 0.45, 0.45, 0.53], "600 K": [0.45, 0.45, 0.46, 0.53], "900 K": [0.46, 0.46, 0.47, 0.54]}, "conductivity_mass_in_electron_masses": {"300 K": [0.68, 0.68, 0.68, 0.73], "600 K": [0.69, 0.69, 0.69, 0.74], "900 K": [0.71, 0.71, 0.71, 0.75]}, "seebeck_mass_in_electron_masses": {"300 K": [0.57, 0.57, 0.57, 0.55], "600 K": [0.59, 0.59, 0.58, 0.56], "900 K": [0.6, 0.6, 0.6, 0.57]}, "overlap_of_these_bands_eV": 0.89}, "structure": {"origin_choice": 2, "cell": {"a": 4.089, "c": 8.388}, "sites": [["Nd", "2c", 0.25, 0.25, 0.3624], ["Ru", "2a", 0.75, 0.25, 0], ["As", "2c", 0.25, 0.25, 0.8455], ["O", "2b", 0.75, 0.25, 0.5]], "relaxed_in": "r²SCAN", "starting_structure": "a calculated one from the Materials Project"}, "ground_state": {"method": "r²SCAN", "program": "our DFT code", "energy_above_hull_meV_per_atom": 0, "magnetic_order_without_4f_moments": "none"}, "notes_on_the_results": {"notes": ["The undoped crystal's own electrons and holes change the coefficient by 10 μV/K or more up to 10²¹ per cm³ at 300 K, up to 10²¹ at 600 K and up to 10²¹ at 900 K, and the second set's often at heavier doping and lower temperature too. Those values, of which some even have their sign reversed, hang on the overlap, and on giving electrons and holes the same relaxation time. r²SCAN can close a real gap. In our DFT code and without spin–orbit coupling, HSE06 gives these bands no gap.", "The bands have an overlap of 0.89 eV, against an overlap of 0.82 eV without spin–orbit coupling. A narrow gap or an overlap can change much with the method, and these results with it. The 4f electrons of Nd are held in the core. That leaves out their moments, which would scatter the carriers, and their levels, which may lie in the gap and trap them.", "Within 0.3 eV of their bottom, the conduction bands have minima at a point near k = (0.44, 0.44, 0.33) (4 valleys) and at M (one valley, 0.03 eV higher). Here k is in the reciprocal axes of the conventional cell. Valleys with a barrier of under 15 meV between them count as one.", "BoltzTraP2 interpolated the bands from 619 k-points that symmetry leaves distinct, and misses further points in and around the overlap by about 1 meV.", "If the real crystal has a gap, even HSE06 may leave it too narrow or closed, since the structure was relaxed without one, which can move the bonds that set it.", "The undoped values hang on the overlap, and the coefficient above all on the assumption that electrons and holes have the same relaxation time. At 300, 600 and 900 K the two sets disagree even in its sign, so the bands alone don't settle it.", "The values without an axis are for grains of all orientations side by side. It can conduct under 5% as well along c as it does at best, so the coefficient there is of little use, and a few carriers of the other sign can set it.", "No doping that was calculated gives the coefficient the carriers' own sign, so they have no power factor."]}, "run_times": {"this_property": ["VASP, r²SCAN single point, 2 runs (8 atoms): 59 s (75 k-points, light settings) and 3.1 min (384 k-points) on 4 vCPUs (AMD EPYC).", "VASP, r²SCAN single point with band energies (8 atoms, 294 k-points, bands at 108 k-points): 2.4 min on 16 vCPUs (AMD EPYC).", "VASP, r²SCAN+SOC single point with band energies, 4 runs (8 atoms, 384 k-points): from 11 min (bands at 40 k-points) to 53 min (bands at 246 k-points) on 16 vCPUs (AMD EPYC), summing to 1.8 h.", "BoltzTraP2, band interpolation and Boltzmann transport (8 atoms, 7 bands, 619 irreducible k-points): 18 s on 4 vCPUs (Intel Xeon).", "BoltzTraP2, band interpolation and search for valleys (8 atoms, 7 bands, 619 irreducible k-points): 17 s on 4 vCPUs (Intel Xeon).", "Together these used 30 vCPU-hours."]}}